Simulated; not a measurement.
{"formula": "Y2Co3Ge4", "space_group": "Cmce", "property": "Bader charges", "method": {"name": "r²SCAN, with Bader's analysis of the density", "program": "our DFT code", "known_error": "In our tests on over 100 crystals, our DFT code's and VASP's mean charges of an element differed by 0.01 e in the median, and by about 0.3 e at most, in perchlorates, where our DFT code's match a calculation with all the electrons."}, "notes": ["A Bader charge is not an oxidation state: in a salt it's usually smaller, and in an alloy it also counts how the atoms share the space.", "Our own script averages the atoms' charges, and gives any maximum of the density on a bond between two like atoms of a non-metal or metalloid to those atoms.", "Electrons between the atoms, as in an electride, count as an atom's unless the density has a maximum there.", "The remaining notes are on the crystal's structure and ground state.", "r²SCAN puts the magnetic metals Cr, Fe and Co too low in energy beside many of their compounds, so one that has been made can seem unstable, most of all where that element is among its competing phases.", "r²SCAN can give a metal moments that are too large, or that the real one lacks, and can choose the wrong order."], "caution": "The crystal's structure or ground state is in some doubt; see the notes after the results.", "values": {"mean_charges_e": {"Y": 1.62, "Co": -0.3, "Ge": -0.59}, "mean_basin_volumes_Å3": {"Y": 14.4, "Co": 13.8, "Ge": 18.3}}, "structure": {"cell": {"a": 5.527, "b": 14.475, "c": 7.166}, "sites": [["Y", "8f", 0, 0.1126, 0.4058], ["Co", "4a", 0, 0, 0], ["Co", "8e", 0.25, 0.2761, 0.25], ["Ge", "8e", 0.25, 0.4413, 0.25], ["Ge", "8f", 0, 0.1858, 0.0269]], "relaxed_in": "r²SCAN", "starting_structure": "a calculated one from the Alexandria database"}, "ground_state": {"method": "r²SCAN", "program": "our DFT code", "energy_above_hull_meV_per_atom": 109, "magnetic_order": "antiferromagnetic"}, "notes_on_the_results": {"notes": ["The remaining notes are on the crystal's structure and ground state.", "In its magnetic order, a distortion strains the crystal by up to 0.2% and shifts atoms by up to 0.02 Å, which is averaged out in the structure that is given."]}, "run_times": {"this_property": ["Our DFT code, r²SCAN single point with Bader charges (36 atoms, 210 k-points, spin-polarised): 45 min on 16 vCPUs (Intel Xeon)."]}}